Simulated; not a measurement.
{"material": "ScNi2In", "space_group": "Fm-3m (225)", "method": "Plane-wave PAW DFT in our DFT code, on a perfect, fully ordered crystal, which may really be disordered, or stable only at another pressure or temperature. The main method, r²SCAN, relaxed it at 0 K within its space group, and searched its primitive cell for a lower electronic or magnetic state. Its Fermi surface is in r²SCAN, PBEsol, LAK (the meta-GGA of Lebeda, Aschebrock and Kümmel), HSE06 and r²SCAN with spin–orbit coupling, all from that structure and any moments, with no further search. Spin–orbit coupling is left out unless it's named. The interpolated bands were cut into sheets at a row of energies, for a thermal mean at 295 K, and Chambers's formula was summed over the electrons' semiclassical orbits on them, without magnetic breakdown. Except in any section on phonons, the scattering isn't calculated. Every state is assumed to have either the same mean free path λ or the same relaxation time, whose size then cancels from the weak-field Hall coefficient.", "definitions": "The Hall tensor R is that of E = (R B) × J, and is negative for electrons. Its mean is a third of its trace. The Hall density is 1/|eR|, from that mean, and counts the carriers only for a single round pocket. ρλ is the resistivity times an equal path, and its mean is that of the mean conductivity. The Hall mobility is the size of the mean R over the mean resistivity, so in an anisotropic metal it mixes directions. It's left out where the anisotropy is extreme, or puts it above the mobility for every choice of axes. The ballistic conductance is per area of the named plane. x lies along a, y in the plane of a and b, and z at right angles to both.", "tests": "Our tests, as shares of a Hall tensor's largest component (or of 0.5e-10 m³/C, if that is more), for assumed scattering: in the main method, finer meshes and sheets moved about 4,000 metals' tensors at 0 K by a median 0.3%, about one in 100 by over 10%, and the worst by 56%. Our own sum over the triangles stands in for the orbits where the usual sheets failed, where ρλ differs over tenfold between directions, or where the tensors at 0 and 295 K lie very far apart. In PBEsol, VASP with BoltzTraP2 repeated 131 cells of up to 8 atoms within a median 2.5% for equal paths and 5% for equal times, though a tenth were over about 20% off, and the worst 73%. The finer settings moved the mean transverse magnetoresistance at 100 T nm by a median 0.3% of itself and up to 20%, where it's over 0.001%. HSE06's k-mesh is twice as coarse as the others', and neither it nor the phonons' meshes were tested.", "lab_check": "Our Hall coefficients missed their lab check, which was fixed beforehand for equal paths. In 15 nonmagnetic compounds at room temperature, two of them silicides and none an aluminide, the main method's differed from the measured ones by a median 59%, with one sign wrong, and 5 of 14 elements' signs were wrong too. For equal times the compounds' differed by 57%, with no sign wrong. With the phonons' own scattering they differed by 39%, with no sign wrong, in the 14 that gave a value. Most of the measurements are of films or were read off figures, and three doubtful ones were left out. Other studies of three of our worst misses, which we looked for only afterwards, differ from those used by up to tenfold and lie nearer to ours, so these figures may overstate our errors up to twofold.", "series": ["Crystals in Fm-3m with 1 In, 2 Ni and 1 X in the primitive cell: Hall coefficients", "Crystals in Fm-3m with 1 In, 1 Sc and 2 X in the primitive cell: Hall coefficients", "Crystals in Fm-3m with 2 Ni, 1 Sc and 1 X in the primitive cell: Hall coefficients"], "doubts": ["Some of these results are doubtful; see the notes after them."], "with_the_phonons'_scattering": {"method": "The linearised Boltzmann equation was solved at 295 K, at each functional's own 0 K lattice and without spin–orbit coupling, with harmonic phonons and their couplings from density-functional perturbation theory. It leaves out thermal expansion, anharmonicity, defects and all other scattering. The mean free path is ρλ over the resistivity, averaged over three axes.", "by_method": {"r²SCAN": {"Hall_coefficient_1e-10_m3_C": 0.878, "resistivity_uohm_cm": 14.7, "mean_free_path_nm": 6.26, "Hall_mobility_cm2_V_s": 6.0, "cell_lengths_A": [6.222, 6.222, 6.222]}, "PBEsol": {"Hall_coefficient_1e-10_m3_C": 0.736, "resistivity_uohm_cm": 13.9, "mean_free_path_nm": 6.53, "Hall_mobility_cm2_V_s": 5.3, "cell_lengths_A": [6.184, 6.184, 6.184]}, "RPBE": {"Hall_coefficient_1e-10_m3_C": 0.687, "resistivity_uohm_cm": 15.1, "mean_free_path_nm": 6.27, "Hall_mobility_cm2_V_s": 4.5, "cell_lengths_A": [6.349, 6.349, 6.349]}}, "the_resistivity's_lab_check": "This method missed its lab check. At room temperature the main method differed from the measured phonon-limited resistivities of 10 compounds by a factor of 1.6 on average (7 too low). Studies of one compound can differ by 70%. It differed from 16 less certain values, most of which include defects' resistance, by a factor of 1.9 on average (15 too low)."}, "Hall_coefficient_at_295_K_for_assumed_scattering_1e-10_m3_C": {"r²SCAN": {"equal_mean_free_paths": 1.02, "equal_relaxation_times": 0.608}, "PBEsol": {"equal_mean_free_paths": 0.979, "equal_relaxation_times": 0.512}, "LAK": {"equal_mean_free_paths": 1.13, "equal_relaxation_times": 0.811}, "HSE06": {"equal_mean_free_paths": 0.881, "equal_relaxation_times": 0.38}, "r²SCAN with spin–orbit coupling": {"equal_mean_free_paths": 1.02, "equal_relaxation_times": 0.62}}, "its_mean_for_equal_paths": {"sign": "All 5 methods with a value have it positive, though they share that assumption.", "range_across_methods_1e-10_m3_C": 0.249, "as_percent_of_their_mean_size": 25.0}, "from_that_mean": {"r²SCAN": {"sign": "as of holes", "Hall_density_1e22_per_cm3": 6.13, "Hall_density_per_atom": 0.923, "Hall_mobility_for_each_nm_of_path_cm2_V_s": 1.11}, "PBEsol": {"sign": "as of holes", "Hall_density_1e22_per_cm3": 6.38, "Hall_density_per_atom": 0.96, "Hall_mobility_for_each_nm_of_path_cm2_V_s": 1.07}, "LAK": {"sign": "as of holes", "Hall_density_1e22_per_cm3": 5.53, "Hall_density_per_atom": 0.833, "Hall_mobility_for_each_nm_of_path_cm2_V_s": 1.22}, "HSE06": {"sign": "as of holes", "Hall_density_1e22_per_cm3": 7.08, "Hall_density_per_atom": 1.07, "Hall_mobility_for_each_nm_of_path_cm2_V_s": 0.972}, "r²SCAN with spin–orbit coupling": {"sign": "as of holes", "Hall_density_1e22_per_cm3": 6.14, "Hall_density_per_atom": 0.925, "Hall_mobility_for_each_nm_of_path_cm2_V_s": 1.1}}, "by_band_in_r²SCAN_for_equal_paths": {"about": "The bands near the Fermi level, upwards in energy, but for those with next to no part. Two that a screw axis sticks together on a face of the zone count as one.", "bands": [{"percent_of_the_conductivity": 3.3, "part_of_the_mean_Hall_coefficient_1e-10_m3_C": 0.251}, {"percent_of_the_conductivity": 54.7, "part_of_the_mean_Hall_coefficient_1e-10_m3_C": 1.33}, {"percent_of_the_conductivity": 41.9, "part_of_the_mean_Hall_coefficient_1e-10_m3_C": -0.56}]}, "magnetoresistance": {"about": "The rise of the resistivity in a field, in % and to no finer than 0.001, for equal paths. It depends only on the field times the path. A mean is over fields and currents along x, y and z. These values have no lab check.", "transverse_mean": {"r²SCAN": {"100 T nm": 0.82, "1000 T nm": 26.0}, "PBEsol": {"100 T nm": 0.85, "1000 T nm": 27.0}, "LAK": {"100 T nm": 0.8, "1000 T nm": 25.0}, "HSE06": {"100 T nm": 0.81, "1000 T nm": 25.0}, "r²SCAN with spin–orbit coupling": {"100 T nm": 0.8, "1000 T nm": 26.0}}, "longitudinal_mean": {"r²SCAN": {"100 T nm": 0.27, "1000 T nm": 7.5}, "PBEsol": {"100 T nm": 0.29, "1000 T nm": 7.9}, "LAK": {"100 T nm": 0.25, "1000 T nm": 6.9}, "HSE06": {"100 T nm": 0.27, "1000 T nm": 7.7}, "r²SCAN with spin–orbit coupling": {"100 T nm": 0.26, "1000 T nm": 7.5}}}, "Fermi_surface": {"r²SCAN": {"rho_lambda_1e-16_ohm_m2": 9.2, "mean_speed_1e5_m_s": 5.39, "ballistic_conductance_1e15_S_m2": {"(001)": 0.734, "(110)": 0.819, "(111)": 0.878}}, "PBEsol": {"rho_lambda_1e-16_ohm_m2": 9.17, "mean_speed_1e5_m_s": 5.2, "ballistic_conductance_1e15_S_m2": {"(001)": 0.74, "(110)": 0.821, "(111)": 0.88}}, "LAK": {"rho_lambda_1e-16_ohm_m2": 9.26, "mean_speed_1e5_m_s": 5.23, "ballistic_conductance_1e15_S_m2": {"(001)": 0.719, "(110)": 0.814, "(111)": 0.877}}, "HSE06": {"rho_lambda_1e-16_ohm_m2": 9.06, "mean_speed_1e5_m_s": 7.1, "ballistic_conductance_1e15_S_m2": {"(001)": 0.759, "(110)": 0.829, "(111)": 0.884}}, "r²SCAN with spin–orbit coupling": {"rho_lambda_1e-16_ohm_m2": 9.22, "mean_speed_1e5_m_s": 5.36, "ballistic_conductance_1e15_S_m2": {"(001)": 0.733, "(110)": 0.817, "(111)": 0.876}}}, "at_0_K": {"Hall_coefficient_1e-10_m3_C": {"r²SCAN": {"equal_mean_free_paths": 1.02, "equal_relaxation_times": 0.606}}, "largest_change_of_a_component_with_finer_meshes_and_sheets_in_r²SCAN": {"equal_mean_free_paths": {"1e-10_m3_C": 0.002, "percent_of_the_largest_component": 0.2}, "equal_relaxation_times": {"1e-10_m3_C": 0.004, "percent_of_the_largest_component": 0.6}}}, "copper_calculated_likewise": {"Hall_coefficient_at_295_K_1e-10_m3_C": {"with_the_phonons'_scattering": {"r²SCAN": -0.399, "PBEsol": -0.389, "RPBE": -0.477}, "equal_mean_free_paths": {"r²SCAN": -0.357, "PBEsol": -0.358, "LAK": -0.35, "HSE06": -0.375}, "equal_relaxation_times": {"r²SCAN": -0.452, "PBEsol": -0.453, "LAK": -0.444, "HSE06": -0.472}}, "transverse_magnetoresistance_at_100_T_nm_percent": {"r²SCAN": 0.027, "PBEsol": 0.027, "LAK": 0.027, "HSE06": 0.028}}, "structure_in_r²SCAN": {"conventional_cell": {"lengths_A": [6.2221, 6.2221, 6.2221], "angles_deg": [90.0, 90.0, 90.0]}, "primitive_vectors_A": [[0.0, 3.1111, 3.1111], [3.1111, 0.0, 3.1111], [3.1111, 3.1111, 0.0]], "fractional_sites": [["Sc", 0.0, 0.0, 0.0], ["Ni", 0.25, 0.25, 0.25], ["Ni", 0.75, 0.75, 0.75], ["In", 0.5, 0.5, 0.5]]}, "notes_on_the_results": {"doubts": ["In HSE06 the program warned of a possible lower state, with a gap or unpaired spins, though true metals can get that warning too. None was searched for."]}, "run_times": ["r²SCAN relaxation of the crystal, with a search for lower electronic states, in our DFT code (4 atoms): 46 s on 32 vCPUs (AMD EPYC 9755).", "r²SCAN Fermi sheets at 295 K, with their orbits in a magnetic field, in our DFT code (4 atoms): 202 s on 16 vCPUs (Intel Xeon).", "r²SCAN Fermi sheets at 0 K, with their orbits in a magnetic field, in our DFT code, 2 runs (4 atoms): 18 to 54 s each on 16 vCPUs (Intel Xeon).", "PBEsol Fermi sheets at 295 K, with their orbits in a magnetic field, in our DFT code (4 atoms): 72 s on 16 vCPUs (AMD EPYC).", "LAK Fermi sheets at 295 K, with their orbits in a magnetic field, in our DFT code (4 atoms): 127 s on 16 vCPUs (AMD EPYC 9755).", "HSE06 Fermi sheets at 295 K, with their orbits in a magnetic field, in our DFT code (4 atoms): 169 s on 16 vCPUs (Intel Xeon).", "r²SCAN with spin–orbit coupling Fermi sheets at 295 K, with their orbits in a magnetic field, in our DFT code (4 atoms): 151 s on 16 vCPUs (Intel Xeon).", "r²SCAN phonons and their Hall coefficient, in our DFT code (4 atoms): 854 s on 32 vCPUs (Intel Xeon).", "PBEsol relaxation of the crystal, with a search for lower electronic states, in our DFT code (4 atoms): 26 s on 32 vCPUs (AMD EPYC 9755).", "PBEsol phonons and their Hall coefficient, in our DFT code (4 atoms): 940 s on 32 vCPUs (Intel Xeon).", "RPBE relaxation of the crystal, with a search for lower electronic states, in our DFT code (4 atoms): 65 s on 32 vCPUs (Intel Xeon).", "RPBE phonons and their Hall coefficient, in our DFT code (4 atoms): 734 s on 32 vCPUs (Intel Xeon)."]}